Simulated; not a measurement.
{"formula": "Mg14CoAlO16", "space_group": "P4/mmm", "property": "magnetic ground state among collinear orders", "method": {"name": "r²SCAN+U (U = 2.3 eV on Co)", "program": "dft", "known_error": "On oxides and halides with a U in our tests, it told rightly whether a magnet has a net moment or is an antiferromagnet in 158 of 184, missed measured ordered moments by 0.3 μB on average, and gave an order to 10 of 11 that really have none. Its competing phases and elements may have used any of our builds. Put on one zero, their energies agreed within 0.13 meV per atom in nine of ten, but about one magnetic run in fifty ended in another state."}, "notes": ["The moments are spins alone, and a site's is that within a sphere whose radius is about 0.4 of its atom's shortest bond.", "In our tests on oxides, the gap in r²SCAN with a U missed measured ones by 0.5 eV on average, and was about as often too wide as too narrow."], "caution": "Some of these results are doubtful; see the notes after them.", "values": {"magnetic_order": "antiferromagnetic", "kind_of_order_is_decided_in_this_method": true, "net_moment_μB_per_formula_unit": 0.0, "site_moments_μB": {"Co": [1.8, -1.8]}, "list_of_orders": [{"order": "the ground state's order (spins opposed in all of the Co–Co pairs at 4.19 Å and all at 8.41 Å)", "energy_meV_per_magnetic_atom": -6.8}, {"order": "spins opposed in all of the Co–Co pairs at 4.19 Å and half at 8.41 Å", "energy_meV_per_magnetic_atom": -6.8}, {"order": "spins opposed in all of the Co–Co pairs at 4.19 Å and none at 8.41 Å", "energy_meV_per_magnetic_atom": -6.8}, {"order": "spins opposed in none of the Co–Co pairs at 4.19 Å and all at 8.41 Å", "energy_meV_per_magnetic_atom": 0.0}, {"order": "parallel spins", "energy_meV_per_magnetic_atom": 0}]}, "structure": {"cell": {"a": 8.41, "c": 4.195}, "sites": [["Mg", "2e", 0, 0.5, 0.5], ["Mg", "4k", 0.2445, 0.2445, 0.5], ["Mg", "4l", 0.2441, 0, 0], ["Mg", "4n", 0.2478, 0.5, 0], ["Co", "1b", 0, 0, 0.5], ["Al", "1d", 0.5, 0.5, 0.5], ["O", "1a", 0, 0, 0], ["O", "1c", 0.5, 0.5, 0], ["O", "2f", 0, 0.5, 0], ["O", "4j", 0.2511, 0.2511, 0], ["O", "4m", 0.267, 0, 0.5], ["O", "4o", 0.2711, 0.5, 0.5]], "relaxed_in": "r²SCAN+U (U = 2.3 eV on Co)", "starting_structure": "a calculated one from the Materials Project"}, "ground_state": {"method": "r²SCAN+U", "program": "dft", "energy_above_hull_meV_per_atom": 75}, "notes_on_the_results": {"notes": ["By their coarse meshes of k-points, the list's energies can be several meV off.", "The lowest calculated mixture of competing phases rests on the fitted energy of Co, with which that metal's compounds are usually off by 0.1 eV for each of its atoms, and seldom by over 0.3. Alloys and other metal-rich compounds of Co are left out in r²SCAN+U, and one of them might lower the mixture.", "Spins are opposed in all of the Co–Co pairs at 4.19 Å. The spins form alternating (111) layers, 3.4 Å apart. The pairs that O bridges at over 140° are Co–O–Co at 4.19 Å (180°), all opposed.", "This is the lowest state found from seven collinear starts. The list's distances and energies, per Co, are from rougher runs with fewer k-points, on the structure relaxed from parallel spins. With the full k-points, and relaxed only where that promised a gain, this state lies 6.8 meV per Co below parallel spins. Relaxing this order promised next to no gain, so its structure is the one to which the parallel start relaxed. The list leaves out further states, from 0.0 up."]}}